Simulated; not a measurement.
{"fragment": "CH3NCH2", "formula": "C2H5N", "face": "θ-CuAl₂(001)", "about": "Part of a network of reactions for the thermal atomic layer deposition of CuAl2 on itself. The slab was cut from the crystal at rev-vdW-DF2's lattice (a = 6.044, c = 4.870 Å), and is 7.1 Å thick, with its lowest 55% of atoms held and Al outermost. In rev-vdW-DF2 it had the lowest surface energy of 29 endings of 9 low-index faces that aren't polar, each in its smallest cell, at chemical potentials midway between those of the film's equilibria with its two neighbouring solids. In rev-vdW-DF2's tests of this slab with Cl, CO and an adatom, a finer k-mesh than the energies' moved an energy of adsorption by up to 0.07 eV (5.8%), a wider cell (where the site was the same) by 0.02 eV (1.8%), and more held layers by 0.10 eV (8.0%), where the percentages are of those energies' mean size. The film is taken to be this form of the crystal, though it may grow in another, or be amorphous.", "method": "Plane-wave PAW DFT. rev-vdW-DF2 made the structures and vibrations, from starts that learned potentials proposed, and r²SCAN+rVV10, optB88-vdW and RPBE are single points on those structures. optB88-vdW is close kin to rev-vdW-DF2, so their agreement shows little, and RPBE has no dispersion, so it binds large fragments too weakly. A star marks what is adsorbed. Each fragment is alone in its cell on a clean face, where a film that grows is crowded and rough. Energies are electronic, with no zero-point energy unless they say so. The slab is Al64Cu24, with its lowest 48 atoms held, in a cell of 1.46 nm² by 22.5 Å, with a dipole correction. Its k-mesh is 3×3 for structures and 3×3 for energies, which are extrapolated from a Gaussian smearing of 0.2 eV. Each energy had a search for lower electronic states. rev-vdW-DF2's also tested for a magnet, and the other methods have spin only where it found one. Free molecules and solids were relaxed in rev-vdW-DF2 too, in cells and meshes of their own, and each method has one cutoff for them and the slab. Atoms count as bonded within 1.22 times the sum of their covalent radii plus 0.1 Å, and hollows of different stacking aren't told apart. Wavenumbers are with the slab held still, so by the reduced mass the stretch of a bond to one of its atoms is too low, by up to about half where that atom is much the lighter.", "search": "The learned potential PET-MAD relaxed 112 starts, which were made by docking it at random sites. It then tried 64 changes to the lowest. Another learned potential relaxed 144 more starts. DFT relaxed 2 of the proposed structures.", "known_errors": ["Against 9 binding energies of H, O and small molecules on Ru, Rh and Ir, derived from measurements, the mean absolute error was 0.33 eV (29% of the mean size) in rev-vdW-DF2, 0.49 (43%) in r²SCAN+rVV10, 0.33 (29%) in optB88-vdW and 0.29 (25%) in RPBE. In rev-vdW-DF2, all of them were too strong. RPBE's error is mostly that of NH₃ and two alkanes, which it binds too weakly or not at all. In rev-vdW-DF2, 7 differences between them of over 0.2 eV (0.61 on average) were 25% off, and 100% had the right sign. So rev-vdW-DF2 missed our pass mark (0.2 eV and 25%, with differences under 50% off and 85% right in sign). Trends between faces are barely tested. No measured case had a halogen, a precursor or a large ligand, or was on Mo or a compound.", "A random 75 early fragments were searched again, about three times as hard and from another seed. In rev-vdW-DF2 that found a state over 0.1 eV lower (3% of a mean formation energy) in 6 of them, by at most 0.8 eV. The larger ones among them had had about 50 to 65 starts on PET-MAD, where later ones have 112."], "adsorption_energy_eV": {"reaction": "CH3NCH2(g) → CH3NCH2*", "rev-vdW-DF2": -2.39, "r²SCAN+rVV10": -2.67, "optB88-vdW": -2.46, "RPBE": -1.57, "range": "1.10 eV, 48% of their mean size (0.28 eV without RPBE)", "signs": "agree"}, "formation_energy_eV": {"reaction": "2 CH4(g) + NH3(g) → CH3NCH2* + 3 H2(g)", "rev-vdW-DF2": 0.72, "r²SCAN+rVV10": 0.82, "optB88-vdW": 0.59, "RPBE": 1.75, "range": "1.16 eV, 120% of their mean size (0.23 eV without RPBE)", "signs": "agree"}, "desorption": {"about": "Whole, by detailed balance with an ideal gas, assuming that every collision sticks with no barrier, on 15 sites a nm². It may react sooner. The adsorbate's atoms vibrate harmonically on a rigid slab, with imaginary modes and those under 50 cm⁻¹ raised to that, which understates the entropy of what is loosely bound.", "°C": [200, 300, 400], "rev-vdW-DF2_zero_point_change_on_adsorbing_eV": 0.05, "free_energy_of_adsorption_at_10_Pa_eV": {"rev-vdW-DF2": [-1.01, -0.73, -0.46], "r²SCAN+rVV10": [-1.29, -1.01, -0.74], "optB88-vdW": [-1.08, -0.8, -0.52], "RPBE": [-0.19, 0.09, 0.36]}, "log10_rate_constant_per_s": {"rev-vdW-DF2": [-6.7, -2.4, 0.6], "r²SCAN+rVV10": [-9.7, -4.9, -1.5], "optB88-vdW": [-7.4, -3.0, 0.1], "RPBE": [2.1, 4.8, 6.7], "range": [11.8, 9.7, 8.2], "range_without_RPBE": [3.0, 2.5, 2.1]}}, "in_rev-vdW-DF2": {"bonded": "C to 1 Al; N to 2 Al", "bonds_to_the_slab_Å": {"C1–Al(s)": [2.03], "N4–Al(s)": [1.99, 1.99]}, "own_bonds_Å": {"C1–H2": 1.11, "C1–H3": 1.11, "C1–N4": 1.5, "N4–C5": 1.48, "C5–H6": 1.1, "C5–H7": 1.1, "C5–H8": 1.1}, "bader_charge_e": -1.62, "bader_charges_e": {"C1": -0.35, "H2": -0.01, "H3": -0.01, "N4": -1.53, "C5": 0.29, "H6": 0.01, "H7": 0.01, "H8": -0.02}, "work_function_eV": {"clean": 4.06, "with_it": 3.81}, "largest_move_of_a_slab_atom_Å": 0.3, "wavenumbers_cm-1": "141 173 189 209 289 371 386 568 647 846 1017 1072 1092 1170 1174 1387 1408 1410 1443 2878 2884 2924 2952 2976", "poses_and_their_eV_above_it_on_the_structures_mesh": [["C to 1 Al; N to 2 Al", 0.0], ["C to 1 Al; N to 2 Al", 0.17]], "structure_Å": "C1 0.00 0.00 1.87; H2 -0.74 0.52 2.50; H3 0.52 -0.74 2.50; N4 1.00 1.00 1.35; C5 1.68 1.68 2.48; H6 2.22 0.95 3.10; H7 0.95 2.22 3.11; H8 2.42 2.42 2.10; Al(s) -0.89 -0.89 0.28; Al(s) 2.14 0.11 -0.01; Al(s) 0.11 2.14 -0.01"}, "run_times": ["a search for a fragment's poses with the learned potential PET-MAD (96 atoms): 523 s on 16 vCPUs (AMD EPYC).", "relaxations with a learned potential, and not DFT (96 atoms): 32 s on one shared H100.", "rev-vdW-DF2 relaxation of a slab, 3 runs (88 to 96 atoms): 45 to 102 s each on 16 vCPUs (AMD EPYC).", "rev-vdW-DF2 single point on a slab, with a search for lower electronic states, 3 runs (88 to 96 atoms): 23 to 221 s each on 16 vCPUs (AMD EPYC).", "r²SCAN+rVV10 single point on a slab, with a search for lower electronic states, 2 runs (88 to 96 atoms): 96 to 137 s each on 16 vCPUs (AMD EPYC).", "optB88-vdW single point on a slab, with a search for lower electronic states, 2 runs (88 to 96 atoms): 29 to 51 s each on 16 vCPUs (AMD EPYC).", "RPBE single point on a slab, with a search for lower electronic states, 2 runs (88 to 96 atoms): 28 to 45 s each on 16 vCPUs (AMD EPYC).", "rev-vdW-DF2 force constants of an adsorbate by finite differences in the DFT code, 2 runs (96 atoms): 679 to 686 s each on 16 vCPUs (AMD EPYC)."]}